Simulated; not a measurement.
{"step": "CH3CHO* + O* → CH3CO* + OH*", "face": "Mo(110)", "about": "Part of a network of reactions for the thermal atomic layer deposition of Mo on itself. The slab was cut from the crystal at rev-vdW-DF2's lattice (a = 3.149 Å), and is 6.7 Å thick, with its lowest 50% of atoms held. In rev-vdW-DF2's tests of this slab with Cl, CO and an adatom, a finer k-mesh than the energies' moved an energy of adsorption by up to 0.03 eV (1.5%), a wider cell (where the site was the same) by 0.02 eV (0.8%), and more held layers by 0.02 eV (0.9%), where the percentages are of those energies' mean size. ", "method": "Plane-wave PAW DFT in our DFT code. rev-vdW-DF2 made the structures and vibrations, from starts that learned potentials proposed, and r²SCAN+rVV10, optB88-vdW and RPBE are single points on those structures. optB88-vdW is close kin to rev-vdW-DF2, so their agreement shows little, and RPBE has no dispersion, so it binds large fragments too weakly. A star marks what is adsorbed. Each fragment is alone in its cell on a clean face, where a film that grows is crowded and rough. Energies are electronic, with no zero-point energy unless they say so. The slab is Mo64, with its lowest 32 atoms held, in a cell of 1.12 nm² by 25 Å, with a dipole correction. Its k-mesh is 2×2 shifted for structures and 3×3 for energies, which are extrapolated from a Gaussian smearing of 0.2 eV. Each energy had a search for lower electronic states. rev-vdW-DF2's also tested for a magnet, and the other methods have spin only where it found one. Wavenumbers are with the slab held still, so by the reduced mass the stretch of a bond to one of its atoms is too low, by up to about half where that atom is much the lighter. Reactants and products are each at their lowest found, and apart, from runs that aren't among those timed here. Atoms count as bonded within 1.22 times the sum of their covalent radii plus 0.1 Å, and hollows of different stacking aren't told apart.", "search": "The learned potential PET-MAD began 18 scans and 40 guesses with the bonds half made, and refined the lowest, which it also tried at 24 other places. Another learned potential climbed from 32 copies of the lowest tops. DFT tried 4 of the lowest paths, and a lower one may exist. Moves between sites and conformers are taken to be faster than the step. One calculator jumped between all these structures, which is the likely cause of any warning on its trajectory's energy.", "known_errors": ["Against 15 barriers of small molecules on Ru, Rh, Ir and NiAl, derived from measurements (three are those of functionals that match molecular beams, one of them RPBE), the mean absolute error was 0.41 eV (46% of the mean size) in rev-vdW-DF2, 0.50 (55%) in r²SCAN+rVV10, 0.35 (39%) in optB88-vdW and 0.16 (18%) in RPBE. On average rev-vdW-DF2 put the 7 from the gas 0.56 eV (77%) too low, the 5 splittings on the surface 0.29 eV (31%) too low and the 3 recombinations 0.28 eV (22%) too high. In rev-vdW-DF2, 29 differences between them of over 0.2 eV (0.87 on average) were 58% off, and 86% had the right sign. So rev-vdW-DF2 missed our pass mark (0.2 eV and 25%, with differences under 50% off and 85% right in sign). RPBE met it. Trends between faces are barely tested. No measured case had a halogen, a precursor or a large ligand, or was on Mo or a silicide.", "A random 162 steps were searched again on PET-MAD alone, about three times as hard and from another seed. In rev-vdW-DF2 its top was over 0.1 eV lower (about 14% of a typical barrier) in 24, and that much higher in 11. Only 10 of the lower ones were converged saddles that lead to the products, and those were at most 0.5 eV lower.", "As a test of the program alone, VASP made r²SCAN+rVV10 single points on the same structures for 1099 steps of smaller fragments without spin. Its barriers differed from our DFT code's by a mean 0.004 eV (0.6% of their mean size), and by at most 0.03."], "outcome": "The top is a saddle that was converged on DFT's forces, with a negative curvature along its mode. DFT relaxations from its two sides gave the structures before and after it. Those could stop at 0.05 eV/Å, so either may be a shelf and no true minimum.", "top_above_the_reactants_eV": {"rev-vdW-DF2": 1.52, "r²SCAN+rVV10": 1.57, "optB88-vdW": 1.58, "RPBE": 1.58, "range": "0.06 eV, 4% of their mean size (0.06 eV without RPBE)"}, "reaction_energy_eV": {"rev-vdW-DF2": 0.55, "r²SCAN+rVV10": 0.57, "optB88-vdW": 0.57, "RPBE": 0.59, "range": "0.04 eV, 7% of their mean size (0.02 eV without RPBE)", "signs": "agree"}, "rates": {"about": "By transition-state theory, at kT/h over the highest in free energy of the top and the two sides, with no tunnelling, diffusion or count of equivalent paths. Where two fragments meet, a constant is per site, and is to be multiplied by both coverages. The adsorbate's atoms vibrate harmonically on a rigid slab, with imaginary modes and those under 50 cm⁻¹ raised to that, which understates the entropy of what is loosely bound.", "°C": [200, 300, 400], "forward": {"rev-vdW-DF2_zero_point_change_to_the_top_eV": -0.11, "rev-vdW-DF2_prefactor_over_the_top_at_300_°C_per_s": "6.9e+12", "log10_rate_constant_per_s": {"rev-vdW-DF2": [-2.2, 0.5, 2.4], "r²SCAN+rVV10": [-2.7, 0.0, 2.0], "optB88-vdW": [-2.8, 0.0, 1.9], "RPBE": [-2.9, -0.1, 1.9], "range": [0.7, 0.6, 0.5], "range_without_RPBE": [0.6, 0.5, 0.5]}}, "backward": {"rev-vdW-DF2_zero_point_change_to_the_top_eV": -0.1, "rev-vdW-DF2_prefactor_over_the_top_at_300_°C_per_s": "3.4e+12", "log10_rate_constant_per_s": {"rev-vdW-DF2": [3.4, 5.0, 6.1], "r²SCAN+rVV10": [2.9, 4.6, 5.8], "optB88-vdW": [2.9, 4.6, 5.8], "RPBE": [3.0, 4.7, 5.9], "range": [0.5, 0.4, 0.3], "range_without_RPBE": [0.5, 0.4, 0.3]}}}, "in_rev-vdW-DF2": {"apart": {"CH3CHO*": "C to 3 Mo; H to 1 Mo; O to 2 Mo", "O*": "O to 3 Mo", "CH3CO*": "C to 3 Mo; O to 2 Mo", "OH*": "O to 3 Mo"}, "along_the_path": {"before": {"eV_against_the_top_on_the_structures_mesh": -1.04, "parting_C5–H6_Å": 1.13, "forming_H6–O8_Å": 2.22, "bonded": "C to 3 Mo; H to 1 Mo; O to 2 Mo; O to 3 Mo"}, "top": {"eV_against_the_top_on_the_structures_mesh": 0.0, "parting_C5–H6_Å": 1.54, "forming_H6–O8_Å": 1.22, "bonded": "C to 3 Mo; H to 1 Mo; O to 2 Mo; O to 3 Mo"}, "after": {"eV_against_the_top_on_the_structures_mesh": -0.64, "parting_C5–H6_Å": 2.86, "forming_H6–O8_Å": 0.97, "bonded": "C to 3 Mo; O to 2 Mo; O to 3 Mo"}}, "at_the_top": {"bonds_to_the_slab_Å": {"C5–Mo(s)": [2.25, 2.41, 2.43], "H6–Mo(s)": [1.95], "O7–Mo(s)": [2.04, 2.21], "O8–Mo(s)": [2.05, 2.18, 2.23]}, "own_bonds_Å": {"C1–H2": 1.1, "C1–H3": 1.1, "C1–H4": 1.1, "C1–C5": 1.52, "C5–O7": 1.45, "H6–O8": 1.22}, "bader_charge_e": -1.85, "bader_charges_e": {"C1": 0.03, "H2": 0.02, "H3": 0.01, "H4": 0.02, "C5": -0.19, "H6": 0.36, "O7": -1.01, "O8": -1.09}, "work_function_eV": {"clean": 4.84, "with_it": 4.57}, "d_band_centre_of_the_bonded_atoms_when_clean_eV": -0.21, "largest_move_of_a_slab_atom_Å": 0.2, "wavenumbers_cm-1": "1389i 108 139 167 238 277 289 349 401 490 510 544 725 982 1009 1071 1098 1344 1408 1416 1542 2907 2972 3001", "structure_Å": "C1 0.00 0.00 3.01; H2 0.26 -0.71 3.82; H3 -1.10 0.08 2.98; H4 0.42 0.98 3.28; C5 0.55 -0.48 1.68; H6 0.72 -2.01 1.81; O7 2.00 -0.44 1.69; O8 1.36 -2.95 1.36; Mo(s) 1.82 0.79 0.07; Mo(s) -0.10 -1.88 0.05; Mo(s) -0.83 0.68 0.06; Mo(s) 2.82 -1.85 0.18; Mo(s) 0.96 -4.49 0.06"}}, "run_times": ["a search for a fragment's poses with the learned potential PET-MAD (71 atoms): 275 s on 16 vCPUs (AMD EPYC).", "a search for a step's saddles with the learned potential PET-MAD (72 atoms): 1,102 s on 16 vCPUs (AMD EPYC).", "rev-vdW-DF2 search for a saddle and its ends in our DFT code, with the learned potential PET-MAD choosing the steps, 2 runs (72 atoms): 594 to 1,507 s each on 16 vCPUs (AMD EPYC).", "rev-vdW-DF2 relaxation of a slab in our DFT code (64 atoms): 29 s on 16 vCPUs (AMD EPYC).", "rev-vdW-DF2 single point on a slab in our DFT code, with a search for lower electronic states, 3 runs (64 to 72 atoms): 20 to 483 s each on 16 vCPUs (AMD EPYC).", "r²SCAN+rVV10 single point on a slab in our DFT code, with a search for lower electronic states, 2 runs (64 to 72 atoms): 166 to 272 s each on 16 vCPUs (AMD EPYC).", "optB88-vdW single point on a slab in our DFT code, with a search for lower electronic states, 2 runs (64 to 72 atoms): 41 to 115 s each on 16 vCPUs (AMD EPYC).", "RPBE single point on a slab in our DFT code, with a search for lower electronic states, 2 runs (64 to 72 atoms): 45 to 77 s each on 16 vCPUs (AMD EPYC).", "searches for saddles and their ends with a learned potential, and not DFT (72 atoms): 16 s on one shared H100.", "rev-vdW-DF2 force constants of an adsorbate by finite differences in our DFT code, 2 runs (72 atoms): 490 to 500 s each on 16 vCPUs (AMD EPYC)."]}